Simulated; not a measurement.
{"formula": "Sr2LaAl2Sb4", "space_group": "C2/m", "property": "orbital make-up of the electronic states", "method": {"name": "r²SCAN+rVV10, with Löwdin's projections of the states", "program": "our DFT code", "known_error": "In our tests on 61 crystals, our DFT code and VASP agreed within 0.05 eV on a centre and 1 point on a share nine times in ten, but another choice of orbitals often changes a share by 10 to 60% of itself, and typically moves a centre by 0.1 eV, or by 0.3 for an early metal's d and 0.7 for a metal's p."}, "notes": ["Our DFT code projects the states on free atoms' orbitals, made orthogonal by Löwdin's method, and our own script averages over energy, so counts and shares are approximate.", "A shell's centre is the mean energy of the middle 80% of its filled states, over all its element's atoms, and its marks are the means around their 10% and 90% points. Its count includes its share of the bonds, so a formally empty shell has one too.", "Energies are from the Fermi level, and states are counted down to −12 eV, or −17 for La 5d, Al 3p, Sb 5s and Sb 5p. A shell may have gaps between its marks, so its centre is a mean and needn't be a level. Weight in a distant band can pull a mark far out, and the centre too.", "Densities of states are of both spins, and are converged to about 5%, except beside narrow peaks and in dips. Those at the Fermi level are averaged over about 0.1 eV, so beside a steep edge they take in its tail.", "The rest of the states lies in shells that aren't named, such as most elements' outer s, or in no orbital, as between the atoms. Most metals' empty p shells aren't projected on, so their neighbours' counts and shares take in part of that weight.", "The empty d shell of Sr is projected on for the shares, and not for the counts.", "The d shells of Sr and La are wide enough to take in part of the neighbours' states, so their weight in the filled states and at the Fermi level can be too high.", "The f shell of La is empty in the free atom, so its count is mixed in from other states, and its weight in the filled states and at the Fermi level depends much on the projection.", "These states are calculated without spin–orbit coupling, which would split Sb 5p."], "structure": {"cell": {"a": 16.375, "b": 4.554, "c": 7.901, "beta": 108.96}, "sites": [["Sr", "4i", 0.1282, 0, 0.5572], ["La", "2a", 0, 0, 0], ["Al", "4i", 0.3252, 0, 0.0056], ["Sb", "4i", 0.2134, 0, 0.2048], ["Sb", "4i", 0.4779, 0, 0.2701]], "relaxed_in": "r²SCAN+rVV10", "starting_structure": "a calculated one from the Alexandria database"}, "values": {"filled_shells": {"La 5d": {"electrons_per_atom": 2.1, "centre_eV": null, "lower_mark_eV": null, "upper_mark_eV": -0.7}, "La 4f": {"electrons_per_atom": 0.2, "centre_eV": -1.98, "lower_mark_eV": -4.9, "upper_mark_eV": -0.6}, "Al 3p": {"electrons_per_atom": 1.9, "centre_eV": null, "lower_mark_eV": null, "upper_mark_eV": -2.0}, "Sb 5s": {"electrons_per_atom": 1.6, "centre_eV": -9.87, "lower_mark_eV": -11.1, "upper_mark_eV": -5.7}, "Sb 5p": {"electrons_per_atom": 4.0, "centre_eV": -3.16, "lower_mark_eV": -5.5, "upper_mark_eV": -1.6}}, "states_at_the_fermi_level_per_eV_per_atom": 0.4, "mean_states_per_eV_per_atom_in_ranges_from_the_fermi_level": {"−1.5 to 0 eV": 0.21, "−0.3 to 0 eV": 0.23, "0 to 0.3 eV": 0.49, "0 to 1.5 eV": 0.82}, "shares_at_the_fermi_level_percent": {"La 5d": 30, "Sr 4d": 22, "Al 3p": 12, "Sb 5p": 11, "La 4f": 2, "Sb 5s": 2, "the rest": 21}, "states_at_the_fermi_level_per_eV_per_atom_of_its_element": {"Sr 4d": 0.39, "La 5d": 1.08, "La 4f": 0.075, "Al 3p": 0.21, "Sb 5s": 0.015, "Sb 5p": 0.1}}, "ground_state": {"method": "r²SCAN+rVV10", "program": "our DFT code", "energy_above_hull_meV_per_atom": 99, "magnetic_order": "none"}, "notes_on_the_results": {"notes": ["Part of La 5d lies far down, among the s bands, which pull its lower mark down to −8.5 eV, and can pull its centre too, which comes out at −3.16 eV, so neither is given as a value.", "Part of Al 3p lies far down, among the s bands, which pull its lower mark down to −10.5 eV, and can pull its centre too, which comes out at −5.19 eV, so neither is given as a value.", "Within 1.5 eV of the Fermi level the density of states, per eV and atom and averaged over about 0.1 eV, is highest (1.70) at the upper end of that range. Within 1.5 eV of the Fermi level it is lowest (0.068) at −0.35 eV."]}, "run_times": {"this_property": ["Our DFT code, r²SCAN+rVV10 single point with density of states, 2 runs (9 atoms, 320 k-points, 2,025-point k-mesh for the density of states): 69 to 79 s each on 16 vCPUs (AMD EPYC).", "Of these, the runs added for the analysis of the shells (methods run: r²SCAN+rVV10) used 18 vCPU-minutes.", "Of these, the runs added for the analysis of the Fermi level (methods run: r²SCAN+rVV10) used 21 vCPU-minutes.", "A calculation may also rest on runs that weren't added for it."]}}